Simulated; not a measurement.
{"formula": "C15H13NO", "space_group": "Cc", "property": "band gap", "method": {"name": "HSE06, without phonons or spin–orbit coupling, but for the values that name the coupling", "program": "dft", "known_error": ""}, "notes": ["Coordinates of k are in the reciprocal axes of the conventional cell."], "values": {"band_gap_eV": 3.63, "gap_type": "indirect", "valence_top_at": "zone-boundary point k = (0.5, 0.5, −0.5)", "conduction_bottom_at": "zone-boundary point k = (1, 0, 0)", "least_direct_gap_eV": 3.94, "least_direct_gap_at": "zone-boundary point k = (1, 0, 0)", "band_gap_with_spin_orbit_eV": 3.63}, "structure": {"cell": {"a": 16.596, "b": 4.801, "c": 15.175, "beta": 117.58}, "sites": [["C", "4a", 0, 0.0179, 0], ["C", "4a", 0.0157, 0.312, 0.6189], ["C", "4a", 0.0253, 0.1712, 0.9396], ["C", "4a", 0.0458, 0.4793, 0.1907], ["C", "4a", 0.0583, 0.1884, 0.5633], ["C", "4a", 0.1084, 0.1134, 0.9411], ["C", "4a", 0.1408, 0.2479, 0.5644], ["C", "4a", 0.165, 0.0961, 0.5022], ["C", "4a", 0.2483, 0.0599, 0.8165], ["C", "4a", 0.2981, 0.087, 0.269], ["C", "4a", 0.3744, 0.2303, 0.1285], ["C", "4a", 0.4047, 0.0191, 0.2004], ["C", "4a", 0.4144, 0.4679, 0.5109], ["C", "4a", 0.4304, 0.3133, 0.0884], ["C", "4a", 0.49, 0.1046, 0.7313], ["H", "4a", 0.1117, 0.3835, 0.214], ["H", "4a", 0.1286, 0.2339, 0.8941], ["H", "4a", 0.1847, 0.4104, 0.6122], ["H", "4a", 0.1808, 0.0306, 0.2895], ["H", "4a", 0.2289, 0.1405, 0.5018], ["H", "4a", 0.2851, -0.0227, 0.3967], ["H", "4a", 0.2427, 0.2832, 0.8028], ["H", "4a", 0.308, 0.3225, 0.1047], ["H", "4a", 0.3504, 0.2853, 0.7562], ["H", "4a", 0.354, 0.4901, 0.9403], ["H", "4a", 0.4044, 0.2617, 0.5352], ["H", "4a", 0.4823, 0.1645, 0.3923], ["H", "4a", 0.5118, 0.2664, 0.7876], ["O", "4a", 0.2938, 0.3425, 0.2583], ["N", "4a", 0.3501, 0.0772, 0.743]], "relaxed_in": "r²SCAN+rVV10", "starting_structure": "a measured one from the Crystallography Open Database"}, "ground_state": {"method": "r²SCAN+rVV10", "program": "dft", "energy_above_hull_meV_per_atom": 137, "band_gap_eV": 3.0, "magnetic_order": "none"}, "notes_on_the_results": {"notes": ["Spin–orbit coupling doesn't change the gap in r²SCAN on this structure, and so is taken not to change HSE06's.", "The remaining notes are on the crystal's structure and ground state.", "Its volume ends 8% smaller than in the measured structure from which it began. The calculation leaves out thermal and zero-point expansion."]}, "run_times": {"this_property": ["HSE06 single point with band energies (60 atoms, 30 k-points, bands at 4 k-points): 75 s on 32 vCPUs (Intel Xeon).", "r²SCAN single point, 2 runs (60 atoms): 19 s (20 k-points) and 33 s (80 k-points) on 16 vCPUs (Intel Xeon).", "r²SCAN single point with band energies, 3 runs (60 atoms, 20 k-points): from 23 s (bands at 62 k-points) to 58 s (bands at 53 k-points) on 16 vCPUs (Intel Xeon), summing to 2.1 min.", "r²SCAN+SOC single point with band energies (60 atoms, 20 k-points, with a search for the band edges over many further k-points): 2.0 min on 16 vCPUs (Intel Xeon).", "Together these used 2.0 vCPU-hours.", "Of these, the runs added for a study of the band edges with spin–orbit coupling (methods run: r²SCAN, r²SCAN+SOC) used 80 vCPU-minutes.", "A calculation may also rest on runs that weren't added for it."]}}